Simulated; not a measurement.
{"formula": "Nd2CuGe2O8", "space_group": "Cm", "property": "Bader charges", "method": {"name": "r²SCAN+U (U = 3 eV on Cu), with Bader's analysis of the density", "program": "our DFT code", "known_error": "In our tests on ten compounds of lanthanides with 4f in the core, our DFT code's charge on the lanthanide was 0.03 to 0.08 e higher than VASP's, and no other element's differed by more."}, "notes": ["Sites are numbered by element in the order of the structure's list, and are given only where an element's atoms differ by 0.05 e or more.", "A Bader charge is not an oxidation state: in a salt it's usually smaller, and in an alloy it also counts how the atoms share the space.", "Our own script averages the atoms' charges, and gives any maximum of the density on a bond between two like atoms of a non-metal or metalloid to those atoms.", "The remaining notes are on the crystal's structure and ground state.", "Nd is calculated as trivalent, with its 4f electrons held in the core, so their moment and levels are left out. Its PAW file is pslibrary's, regenerated with an added f projector that was set by agreement with VASP.", "In our tests on ten oxides and oxychlorides of divalent Cu, the gap in r²SCAN with a U missed measured ones by 0.4 eV on average, and was from 1.0 too narrow to 0.4 too wide.", "r²SCAN+U can choose the wrong magnetic order, or give one to a crystal that really has none."], "values": {"mean_charges_e": {"Nd": 2.28, "Cu": 1.16, "Ge": 2.45, "O": -1.33}, "charges_of_unlike_sites_e": {"O1": -1.36, "O2": -1.35, "O3": -1.35, "O4": -1.35, "O5": -1.31, "O6": -1.3, "O7": -1.34, "O8": -1.31, "O9": -1.31, "O10": -1.35}, "mean_basin_volumes_Å3": {"Nd": 16.4, "Cu": 10.3, "Ge": 7.3, "O": 13.7}}, "structure": {"cell": {"a": 9.809, "b": 15.372, "c": 5.167, "beta": 120.83}, "sites": [["Nd", "4b", 0, 0.1201, 0], ["Nd", "4b", 0.0018, 0.3791, 0.484], ["Cu", "4b", 0.2086, 0.293, 0.1833], ["Ge", "2a", 0.2449, 0, 0.7819], ["Ge", "2a", 0.739, 0, 0.186], ["Ge", "4b", 0.2589, 0.2105, 0.733], ["O", "2a", 0.0767, 0, 0.8188], ["O", "2a", 0.4094, 0, 0.1481], ["O", "2a", 0.58, 0, 0.8085], ["O", "2a", 0.91, 0, 0.1547], ["O", "4b", 0.0961, 0.2408, 0.3718], ["O", "4b", 0.2325, 0.4065, 0.3815], ["O", "4b", 0.2437, 0.0924, 0.5706], ["O", "4b", 0.2476, 0.1726, 0.0494], ["O", "4b", 0.2536, 0.3254, 0.8842], ["O", "4b", 0.4388, 0.2318, 0.7461]], "relaxed_in": "r²SCAN+U (U = 3 eV on Cu)", "starting_structure": "a calculated one from the Materials Project"}, "ground_state": {"method": "r²SCAN+U", "program": "our DFT code", "energy_above_hull_meV_per_atom": 0, "magnetic_order_without_4f_moments": "antiferromagnetic"}, "run_times": {"this_property": ["Our DFT code, r²SCAN+U single point with Bader charges (26 atoms, 112 k-points, spin-polarised): 1.8 min on 16 vCPUs (AMD EPYC)."]}}